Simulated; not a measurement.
{"formula": "Mg3Cr4(PO4)6", "space_group": "P-1", "property": "relaxed structure and formation energy", "method": {"name": "r²SCAN+U (U = 1 eV on Cr)", "program": "dft", "known_error": "On oxides and halides with a U in our tests, it missed measured formation enthalpies by 0.03 eV per atom and volumes by 1% on average. Its competing phases and elements may have used any of our builds. Put on one zero, their energies agreed within 0.13 meV per atom in nine of ten, but about one magnetic run in fifty ended in another state."}, "notes": ["A learned potential took the relaxation's first steps, and DFT finished it. No distortion of lower symmetry was looked for, except any that an order of spins or orbitals brings, so the crystal may be unstable against one.", "The hull is built from a list of measured and predicted phases of these elements, in the same method. Most of those were relaxed by a learned potential and then loosely by DFT, which in a few left the potential's cell as it was.", "The energies of the metals with a U, and of O₂, F₂ and Cl₂, each have a shift that is fitted to measured formation enthalpies.", "A label such as Mg1 counts that element's sites, in the structure's order.", "The formation energy is relative to hcp Mg, Cr's fitted energy, black P (measured enthalpies usually start from red P or else from white P, which lies higher) and O₂'s fitted energy.", "Our list of phases has no other structure of this formula, so none was compared.", "Its gap is called direct or indirect in the zone of the magnetic cell, which is twice as large as the crystal's primitive cell and folds its bands.", "In our tests on oxides, the gap in r²SCAN with a U missed measured ones by 0.5 eV on average, and was about as often too wide as too narrow.", "r²SCAN+U can choose the wrong magnetic order, or give one to a crystal that really has none."], "structure": {"cell": {"a": 6.281, "b": 7.864, "c": 9.25, "alpha": 105.18, "beta": 108.15, "gamma": 101.58}, "sites": [["Mg", "1a", 0, 0, 0], ["Mg", "2i", 0.2839, 0.8098, 0.2904], ["Cr", "2i", 0.0508, 0.716, 0.5232], ["Cr", "2i", 0.3821, 0.4593, 0.1101], ["P", "2i", 0.0939, 0.5963, 0.8338], ["P", "2i", 0.2252, 0.1471, 0.7668], ["P", "2i", 0.3914, 0.234, 0.3669], ["O", "2i", 0.0119, 0.1876, 0.6577], ["O", "2i", 0.0708, 0.5484, 0.6543], ["O", "2i", 0.1159, 0.7914, 0.9171], ["O", "2i", 0.1205, 0.536, 0.1599], ["O", "2i", 0.2082, 0.9465, 0.7027], ["O", "2i", 0.2231, 0.1994, 0.9408], ["O", "2i", 0.2458, 0.2863, 0.4648], ["O", "2i", 0.2677, 0.0383, 0.2371], ["O", "2i", 0.3154, 0.5426, 0.9186], ["O", "2i", 0.3728, 0.7633, 0.5066], ["O", "2i", 0.4493, 0.3714, 0.2856], ["O", "2i", 0.4568, 0.2657, 0.7694]], "relaxed_in": "r²SCAN+U (U = 1 eV on Cr)", "before_relaxation": {"source": "a calculated one from the Open Quantum Materials Database", "space_group": "P-1", "cell": {"a": 6.271, "b": 7.845, "c": 9.247, "alpha": 105.2, "beta": 108.48, "gamma": 101.62}, "sites": [["Mg", "1a", 0, 0, 0], ["Mg", "2i", 0.2856, 0.8126, 0.2899], ["Cr", "2i", 0.0526, 0.7164, 0.5223], ["Cr", "2i", 0.3804, 0.4585, 0.1112], ["P", "2i", 0.0944, 0.5972, 0.8348], ["P", "2i", 0.2255, 0.1456, 0.7684], ["P", "2i", 0.3904, 0.2334, 0.3676], ["O", "2i", 0.008, 0.1847, 0.659], ["O", "2i", 0.0708, 0.5488, 0.6545], ["O", "2i", 0.1177, 0.7935, 0.9198], ["O", "2i", 0.12, 0.539, 0.16], ["O", "2i", 0.2125, 0.9445, 0.7071], ["O", "2i", 0.223, 0.1971, 0.9432], ["O", "2i", 0.2478, 0.2862, 0.4682], ["O", "2i", 0.2655, 0.0374, 0.2337], ["O", "2i", 0.3167, 0.5417, 0.9188], ["O", "2i", 0.3742, 0.7676, 0.5044], ["O", "2i", 0.4552, 0.3746, 0.2909], ["O", "2i", 0.4576, 0.2635, 0.769]]}}, "values": {"formation_energy_eV_per_atom": -2.645, "energy_above_hull_meV_per_atom": 0, "band_gap_eV": 2.81, "gap_is_direct": true, "least_direct_gap_eV": 2.81, "density_g_per_cm3": 3.54, "volume_Å3_per_atom": 10.78, "magnetic_order": "antiferromagnetic", "kind_of_order_is_decided_in_this_method": true, "net_moment_μB_per_formula_unit": 0.0, "dimensions_of_bonding": 3, "is_polar": false, "nearest_neighbours_Å": {"P–O": 1.48, "Cr–O": 1.89, "Mg–O": 1.99}, "neighbours": {"Mg1": "6 O (2 at 1.99, 2 at 2.18 and 2 at 2.21 Å) [MgO₆ octahedron, uneven bonds, angles 84 to 96°]", "Mg2": "5 O at 2.00 to 2.06 Å [distorted MgO₅ trigonal bipyramid]", "Cr1 and Cr2": "6 O at 1.89 to 2.10 Å [CrO₆ octahedron, uneven bonds, angles 77 to 105°]", "P1, P2 and P3": "4 O at 1.48 to 1.57 Å", "O1, O4, O6, O10 and O12": "1 P at 1.55 to 1.57 Å, 1 Cr at 1.98 to 2.04 Å and 1 Mg at 2.02 to 2.18 Å", "O2 and O9": "1 P at 1.56 to 1.57 Å and 2 Cr at 2.00 to 2.10 Å", "O3": "1 P at 1.48 Å and 1 Mg at 1.99 Å", "O5, O7 and O11": "1 P at 1.50 to 1.52 Å and 1 Cr at 1.89 to 1.92 Å (P–O–Cr 146 to 152°)", "O8": "1 P at 1.54 Å and 2 Mg at 2.00 and 2.21 Å"}, "shortest_distances_of_other_pairs_Å": {"Cr–Cr": 2.99, "Mg–Cr": 3.11, "Mg–Mg": 3.58}, "lowest_mixture_of_other_formulas": [{"formula": "CrPO4", "space_group": "Imma", "share_of_atoms": 0.486, "formation_energy_eV_per_atom": -2.47, "structure_is_from": "the Materials Project"}, {"formula": "Mg2P2O7", "space_group": "P2_1/c", "share_of_atoms": 0.446, "formation_energy_eV_per_atom": -2.866, "structure_is_from": "the Materials Project"}, {"formula": "Cr2O3", "space_group": "R-3c", "share_of_atoms": 0.068, "formation_energy_eV_per_atom": -2.375, "structure_is_from": "the Materials Project"}], "energy_above_that_mixture_meV_per_atom": -5}, "notes_on_the_results": {"notes": ["Through its 6 O, Mg1 shares corners with 2 Mg (Mg–O–Mg 117°), 2 Cr and 6 P. Through its 5 O, Mg2 shares edges with 2 Cr, and corners with 1 Mg (Mg–O–Mg 117°) and 5 P. Through its 6 O, Cr1 shares edges with 1 Mg and 1 Cr, and corners with 6 P. Through its 6 O, Cr2 shares edges with 1 Mg and 1 Cr, and corners with 1 Mg and 6 P. Through its 4 O, P1 shares corners with 2 Mg and 5 Cr. Through its 4 O, P2 shares corners with 3 Mg and 4 Cr. Through its 4 O, P3 shares corners with 3 Mg and 3 Cr.", "The relaxed crystal is itself among the listed phases, one from OQMD.", "Occupations of the d shells' natural orbitals, out of 1 for each spin, with U = 1 eV on Cr: Cr1, majority 0.98 × 3, 0.28, 0.26 and minority 0.23, 0.21, 0.10, 0.08 × 2; Cr2, majority 0.98 × 3, 0.28, 0.27 and minority 0.23, 0.21, 0.10, 0.09, 0.07."]}, "run_times": {"relaxation_and_ground_state": ["The learned potential PET-OMat, first guess at the structure, which DFT may not use (37 atoms): 19 s on 4 vCPUs (AMD EPYC).", "r²SCAN+U single point, 45 runs: from 15 s (37 atoms, 36 k-points, light settings) to 1.7 min (37 atoms, 96 k-points, spin-polarised) on 16 vCPUs, summing to 22 min.", "r²SCAN+U relaxation, 4 runs (spin-polarised): from 42 s (37 atoms, 36 k-points, 6 steps) to 78 s (37 atoms, 36 k-points, 5 steps) on 16 vCPUs (AMD EPYC), summing to 3.8 min.", "r²SCAN+U single point with band energies, 2 runs (74 atoms, 48 k-points, spin-polarised): 82 s (bands at 26 k-points) and 2.9 min (bands at 88 k-points) on 16 vCPUs (AMD EPYC).", "Together these used 8.0 vCPU-hours."]}}